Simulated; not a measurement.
{"material": "amorphous Si₀.₈P₀.₂O₂.₁ on GaAs", "family": "amorphous insulators on silicon, germanium and other cubic channels", "design": {"channel": "GaAs", "host": "Si", "guest": "P", "share": 0.2, "nitrogen": 0}, "what": "one cell of amorphous Si₀.₈P₀.₂O₂.₁", "formula": "O84P8Si32", "method": "Quenched from the melt with the learned potential PET-MAD, which also gave the vibrations, and relaxed with its cell in r²SCAN (our DFT code). The gap with vibrations is from one snapshot, so its difference from the gap at rest is noisy. A gap is at Γ. It passes over one filled level for every 20 anions, and up to as many empty ones that are spread over fewer than ten atoms. The optical permittivity is from r²SCAN in VASP.", "check_against_measurements": {"summary": "This method failed its check, against internal photoemission from one group on 12 channels and photoemission from seven groups on silicon. Between channels, a change in the insulator's conduction edge over the channel's valence edge was 0.68 eV off (root mean square), where 0.5 was allowed and predicting no change gives 0.70. A change of insulator was 0.69 eV off for electrons, against 0.64, and 0.87 for holes, against 0.92. Without silica, both were about twice as far off as predicting no change. Against internal photoemission, the conduction edges of insulators other than silica lay 0.5 eV too low on silicon, on average, and 0.5 eV too high on germanium. Barriers for holes were 0.7 eV too high on average, and Al₂O₃'s and HfO₂'s on silicon 0.9 to 2.3 eV too high. Nine of the alloy channels weren't compared, SiGe among them. The channel's gap, which the barrier for electrons subtracts, is unchecked, as are the density, the permittivity and the bonds.", "properties": {}}, "caveats": ["By our own rule, a cell is partly crystallised if its cations' strongest Bragg peak is over half a perfect crystal's. Glassy ones have 0.15 to 0.4 of it, and some lie between.", "The hybrid's gaps of these glasses can miss those of real films by about 2 eV either way. Silica's is 9.9 eV against a measured 8.9 (Afanas'ev and Stesmans, 2000)."], "quench_ps": 13.8, "partly_crystallised": false, "density_g_cm3": 2.162, "optical_permittivity_zz": 2.076, "gap_ev": {"r2scan": 5.526, "hse06": 6.62, "dielectric_dependent_pbe0": 9.804, "dielectric_dependent_pbe0_with_vibrations": 9.444}, "cations": {"P": {"anions_around": 4.0, "median_bond_angstrom": 1.551}, "Si": {"anions_around": 4.062, "median_bond_angstrom": 1.621}}, "largest_force_left_ev_angstrom": 0.057, "structure_from_learned_potential": {"lattice_angstrom": [[12.38, 0.0, 0.0], [0.0, 12.38, 0.0], [0.0, 0.0, 12.38]], "sites_fractional": [["O", 0.3894, 0.6647, 0.3103], ["O", 0.927, 0.6731, 0.07], ["O", 0.5255, 0.4599, 0.9286], ["O", 0.4627, 0.2759, 0.8764], ["Si", 0.5165, 0.6511, 0.3651], ["O", 0.2035, 0.476, 0.1604], ["Si", 0.2285, 0.5366, 0.5508], ["O", 0.8259, 0.2024, 0.8003], ["P", 0.3223, 0.1626, 0.178], ["O", 0.6442, 0.8943, 0.6667], ["O", 0.4929, 0.5938, 0.4791], ["O", 0.7508, 0.8998, 0.8494], ["Si", 0.6713, 0.8155, 0.9107], ["O", 0.166, 0.2347, 0.6225], ["Si", 0.7654, 0.9078, 0.72], ["O", 0.5106, 0.0654, 0.8872], ["Si", 0.7533, 0.2995, 0.7524], ["P", 0.9934, 0.592, 0.5937], ["Si", 0.2481, 0.2828, 0.5333], ["Si", 0.032, 0.9111, 0.178], ["O", 0.4313, 0.1285, 0.7036], ["O", 0.8721, 0.0568, 0.3633], ["Si", 0.9476, 0.1541, 0.4043], ["Si", 0.1447, 0.2583, 0.317], ["O", 0.0051, 0.0117, 0.0993], ["Si", 0.2, 0.8992, 0.3544], ["O", 0.568, 0.2764, 0.045], ["O", 0.5238, 0.9582, 0.3095], ["P", 0.8928, 0.5273, 0.3863], ["O", 0.0512, 0.2097, 0.0084], ["O", 0.3195, 0.9444, 0.3637], ["Si", 0.4235, 0.0229, 0.3619], ["O", 0.7104, 0.3765, 0.962], ["O", 0.9424, 0.0554, 0.9011], ["O", 0.386, 0.1175, 0.2743], ["O", 0.0121, 0.1353, 0.7243], ["Si", 0.8512, 0.928, 0.3486], ["Si", 0.4223, 0.66, 0.5676], ["O", 0.1307, 0.95, 0.2596], ["O", 0.6787, 0.2896, 0.4316], ["O", 0.728, 0.6077, 0.1303], ["O", 0.2349, 0.59, 0.4256], ["Si", 0.4533, 0.1601, 0.5797], ["Si", 0.9017, 0.1003, 0.7848], ["O", 0.8352, 0.8123, 0.6625], ["O", 0.4957, 0.7306, 0.6426], ["O", 0.136, 0.9086, 0.467], ["O", 0.5175, 0.6234, 0.07], ["O", 0.3121, 0.1323, 0.8805], ["O", 0.9329, 0.5763, 0.692], ["O", 0.0356, 0.1876, 0.3141], ["Si", 0.0352, 0.0805, 0.9907], ["O", 0.1457, 0.4074, 0.969], ["O", 0.746, 0.2859, 0.6202], ["O", 0.5783, 0.1954, 0.5679], ["O", 0.0209, 0.8976, 0.625], ["O", 0.5659, 0.7695, 0.3916], ["O", 0.0226, 0.3823, 0.1375], ["O", 0.3313, 0.5299, 0.9968], ["O", 0.8161, 0.5589, 0.9366], ["O", 0.8108, 0.4115, 0.7817], ["Si", 0.0795, 0.4665, 0.2241], ["Si", 0.5834, 0.3382, 0.9181], ["O", 0.7261, 0.9033, 0.3215], ["O", 0.85, 0.6363, 0.3731], ["Si", 0.0522, 0.6728, 0.1065], ["O", 0.2322, 0.4109, 0.5337], ["O", 0.1693, 0.0279, 0.6239], ["P", 0.2959, 0.691, 0.3871], ["O", 0.882, 0.8728, 0.4624], ["O", 0.6335, 0.2911, 0.8004], ["O", 0.7976, 0.4435, 0.4145], ["O", 0.2158, 0.8278, 0.6411], ["O", 0.7817, 0.3061, 0.254], ["O", 0.1344, 0.619, 0.0184], ["O", 0.5796, 0.4031, 0.5754], ["O", 0.9302, 0.3764, 0.9499], ["O", 0.1331, 0.3854, 0.3197], ["Si", 0.4749, 0.9406, 0.9003], ["Si", 0.6075, 0.8555, 0.3], ["Si", 0.4338, 0.1594, 0.8337], ["Si", 0.2766, 0.0417, 0.9657], ["O", 0.9569, 0.4672, 0.3022], ["O", 0.2161, 0.7672, 0.3326], ["O", 0.3848, 0.251, 0.1208], ["P", 0.7848, 0.3235, 0.3694], ["Si", 0.2065, 0.5072, 0.0343], ["O", 0.464, 0.8843, 0.782], ["P", 0.6403, 0.3052, 0.5531], ["O", 0.9877, 0.7086, 0.5432], ["O", 0.3546, 0.9368, 0.9548], ["Si", 0.5553, 0.813, 0.7225], ["O", 0.0634, 0.6026, 0.2159], ["O", 0.2139, 0.2088, 0.2135], ["O", 0.439, 0.0691, 0.4829], ["P", 0.5049, 0.3114, 0.1444], ["Si", 0.8169, 0.4307, 0.9121], ["O", 0.9688, 0.5158, 0.4941], ["Si", 0.086, 0.1326, 0.62], ["O", 0.3315, 0.5815, 0.6179], ["O", 0.539, 0.281, 0.2524], ["O", 0.9271, 0.8851, 0.2516], ["O", 0.0123, 0.1225, 0.5133], ["O", 0.0774, 0.802, 0.123], ["O", 0.5807, 0.5894, 0.2736], ["O", 0.8756, 0.2599, 0.433], ["Si", 0.8074, 0.6443, 0.0323], ["O", 0.619, 0.7425, 0.8136], ["O", 0.6035, 0.7828, 0.1897], ["O", 0.3728, 0.2585, 0.5536], ["Si", 0.9263, 0.8207, 0.5713], ["O", 0.5694, 0.8781, 0.967], ["O", 0.1494, 0.0243, 0.9535], ["Si", 0.0377, 0.3433, 0.0143], ["P", 0.1433, 0.9079, 0.5953], ["O", 0.1194, 0.5756, 0.6083], ["O", 0.7448, 0.7527, 0.9936], ["O", 0.8345, 0.0177, 0.7062], ["Si", 0.6093, 0.6519, 0.1598], ["O", 0.2984, 0.0734, 0.0964], ["O", 0.3479, 0.7438, 0.4879], ["O", 0.4667, 0.4306, 0.1308], ["O", 0.2173, 0.2251, 0.4204], ["Si", 0.4582, 0.5129, 0.0251]]}, "structure_after_r2scan": {"lattice_angstrom": [[12.202, 0.115, -0.187], [0.115, 12.412, -0.255], [-0.187, -0.255, 12.64]], "sites_fractional": [["O", 0.3747, 0.6683, 0.3142], ["O", 0.9235, 0.6644, 0.0983], ["O", 0.5162, 0.4551, 0.9302], ["O", 0.4626, 0.2642, 0.8657], ["Si", 0.5081, 0.6572, 0.3607], ["O", 0.2026, 0.4627, 0.1673], ["Si", 0.231, 0.538, 0.5497], ["O", 0.8022, 0.2006, 0.7924], ["P", 0.3199, 0.1679, 0.176], ["O", 0.6482, 0.8876, 0.6811], ["O", 0.4967, 0.5978, 0.47], ["O", 0.7823, 0.8704, 0.8447], ["Si", 0.6916, 0.8045, 0.9068], ["O", 0.1496, 0.2543, 0.6187], ["Si", 0.7771, 0.8981, 0.7204], ["O", 0.5216, 0.058, 0.8777], ["Si", 0.7442, 0.3088, 0.7476], ["P", 0.9977, 0.5987, 0.5879], ["Si", 0.2413, 0.2857, 0.5358], ["Si", 0.0307, 0.9104, 0.176], ["O", 0.4419, 0.115, 0.6951], ["O", 0.8656, 0.0592, 0.3637], ["Si", 0.9432, 0.1558, 0.4057], ["Si", 0.141, 0.2553, 0.3208], ["O", 0.0123, 0.0007, 0.0885], ["Si", 0.1994, 0.9088, 0.358], ["O", 0.558, 0.2724, 0.0352], ["O", 0.5272, 0.9647, 0.3041], ["P", 0.8893, 0.5315, 0.3867], ["O", 0.0632, 0.2, 0.0245], ["O", 0.3231, 0.9439, 0.3488], ["Si", 0.4233, 0.027, 0.354], ["O", 0.7067, 0.3618, 0.9586], ["O", 0.9452, 0.0687, 0.8979], ["O", 0.3862, 0.1201, 0.2685], ["O", 0.9972, 0.1549, 0.7224], ["Si", 0.853, 0.9299, 0.3426], ["Si", 0.4288, 0.6577, 0.5639], ["O", 0.1224, 0.9537, 0.2657], ["O", 0.6734, 0.2971, 0.4304], ["O", 0.7197, 0.6041, 0.1327], ["O", 0.2269, 0.5954, 0.4308], ["Si", 0.4532, 0.1584, 0.5776], ["Si", 0.8951, 0.1087, 0.7852], ["O", 0.8421, 0.8175, 0.6389], ["O", 0.5069, 0.7238, 0.6407], ["O", 0.152, 0.9415, 0.472], ["O", 0.5078, 0.6232, 0.0694], ["O", 0.3174, 0.1177, 0.8698], ["O", 0.9277, 0.5903, 0.6772], ["O", 0.0312, 0.1847, 0.3183], ["Si", 0.0415, 0.0748, 0.9895], ["O", 0.1415, 0.3949, 0.977], ["O", 0.7393, 0.3044, 0.6172], ["O", 0.5761, 0.2022, 0.562], ["O", 0.0293, 0.9071, 0.6163], ["O", 0.5564, 0.7766, 0.3851], ["O", 0.0151, 0.3844, 0.1389], ["O", 0.3234, 0.5188, 0.0059], ["O", 0.8259, 0.5384, 0.9598], ["O", 0.815, 0.4099, 0.7909], ["Si", 0.0778, 0.4636, 0.2297], ["Si", 0.5762, 0.3351, 0.9107], ["O", 0.7267, 0.8972, 0.3266], ["O", 0.8427, 0.6404, 0.3812], ["Si", 0.0529, 0.6664, 0.1248], ["O", 0.2352, 0.4132, 0.5251], ["O", 0.1651, 0.0494, 0.638], ["P", 0.2865, 0.6954, 0.396], ["O", 0.9047, 0.8734, 0.4457], ["O", 0.6209, 0.3162, 0.7857], ["O", 0.7957, 0.4485, 0.4153], ["O", 0.2321, 0.8543, 0.6403], ["O", 0.7796, 0.3056, 0.2589], ["O", 0.1264, 0.6062, 0.0338], ["O", 0.5615, 0.4087, 0.5647], ["O", 0.9268, 0.346, 0.9531], ["O", 0.1262, 0.3824, 0.3234], ["Si", 0.4889, 0.9357, 0.9], ["Si", 0.6051, 0.8566, 0.2986], ["Si", 0.4382, 0.1457, 0.8234], ["Si", 0.2844, 0.0385, 0.9605], ["O", 0.9492, 0.4745, 0.298], ["O", 0.2024, 0.7746, 0.3508], ["O", 0.3779, 0.2598, 0.1263], ["P", 0.7807, 0.3274, 0.3721], ["Si", 0.2011, 0.4949, 0.0453], ["O", 0.4663, 0.8696, 0.7882], ["P", 0.6312, 0.3139, 0.5479], ["O", 0.004, 0.7126, 0.5382], ["O", 0.3724, 0.9384, 0.9613], ["Si", 0.5622, 0.8032, 0.728], ["O", 0.0744, 0.6009, 0.2318], ["O", 0.2095, 0.2087, 0.2167], ["O", 0.4365, 0.0735, 0.4747], ["P", 0.5066, 0.3091, 0.1385], ["Si", 0.8174, 0.4142, 0.9203], ["O", 0.9747, 0.52, 0.4879], ["Si", 0.075, 0.1491, 0.6237], ["O", 0.34, 0.5809, 0.6124], ["O", 0.5498, 0.2744, 0.2398], ["O", 0.9182, 0.8943, 0.2373], ["O", 0.006, 0.1257, 0.515], ["O", 0.0799, 0.7952, 0.1338], ["O", 0.5703, 0.5946, 0.2688], ["O", 0.8727, 0.2645, 0.4364], ["Si", 0.8081, 0.6334, 0.046], ["O", 0.6294, 0.7314, 0.8138], ["O", 0.5987, 0.7838, 0.1881], ["O", 0.3639, 0.254, 0.5693], ["Si", 0.9387, 0.8265, 0.5577], ["O", 0.5947, 0.8809, 0.9594], ["O", 0.1553, 0.0183, 0.946], ["Si", 0.0374, 0.331, 0.023], ["P", 0.1525, 0.9301, 0.5969], ["O", 0.1232, 0.5737, 0.6129], ["O", 0.7544, 0.7398, 0.9951], ["O", 0.8359, 0.0126, 0.715], ["Si", 0.6009, 0.6527, 0.1599], ["O", 0.2973, 0.0828, 0.0882], ["O", 0.348, 0.7448, 0.4944], ["O", 0.4747, 0.4309, 0.1316], ["O", 0.2153, 0.2231, 0.4232], ["Si", 0.4537, 0.5084, 0.0289]]}, "run_times": ["r²SCAN and HSE06 on the channel's crystal in our DFT code (8 atoms): 46 s on 16 vCPUs (Intel Xeon).", "melt, quench and vibrations of the glass with PET-MAD, 6 runs (124 atoms): 1,257 to 6,115 s each on 4 vCPUs (AMD EPYC, Intel Xeon).", "r²SCAN relaxation of the glass in our DFT code, 6 runs (124 atoms): 129 to 330 s each on 16 vCPUs (AMD EPYC, Intel Xeon).", "levels of the glass in our DFT code, once with HSE06 and twice with dielectric-dependent PBE0, 6 runs (124 atoms): 301 to 378 s each on 16 vCPUs (AMD EPYC).", "melt and quench of the insulator on the channel with PET-MAD, 10 runs (255 atoms): 1,343 to 5,840 s each on 16 vCPUs (AMD EPYC).", "r²SCAN relaxation of the stack in our DFT code, 10 runs (255 atoms): 295 to 1,275 s each on 16 vCPUs (AMD EPYC, Intel Xeon)."]}